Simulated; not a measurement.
{"what": "The passage of one He atom from the gas through monolayer InSe with no defect.", "series": ["Gases through monolayer InSe with no defect (the gas changes)", "He through openings in monolayer InSe (the opening changes)", "He through sheets with no defect (the sheet changes)"], "method": "Plane-wave PAW DFT in VASP 6.6.1, with Gaussian smearing of 0.01 eV, and a correction of the energy for the cell's dipole. Structures, and every value that names no other method, are from r²SCAN+rVV10 on Γ alone, at its own lattice constant. Structures, paths and vibrations are on quicker settings (450 eV, coarser grids and softer datasets), and the values under energies are single points at 500 eV. At each minimum and top the next lower total moment was tried too. So was the next higher, if the free guest and the empty sheet have that much, if moments were opposed, or if the gap for turning a spin was under 1.2 eV. Where a low-lying state had two or more unpaired electrons on separate atoms, one start with those opposed was tried as well. The values of HSE06+D3(BJ), rev-vdW-DF2, RPBE+D3(0) are single points at those structures, from r²SCAN+rVV10's lowest spin state and any of another total within 0.4 eV, and not their own minima or saddles. HSE06's coarse exchange grid moves a helium atom's energy with its place, so each of its values counts from the lone atom at that same place. D3 is added by the library dftd3, with no three-body term. Each value under energies includes the change that r²SCAN+rVV10 gave on a shifted 2×2 k-mesh. The periodic cell is neutral, with one guest, and the sheet free-standing, with no substrate or field. Spin is collinear, with no spin–orbit coupling. Energies are static, with no zero-point or thermal terms, except where they say so.", "search": "The learned potential PET-MAD-S 1.6 proposed the structures. It relaxed the gas from 36 random places and turns within the sheet, each at a fixed height and within 2.5 Å of the cell's middle, and from ten above it. From 4 of the lowest of those in which the gas and the sheet stayed whole, it pulled the gas out to both sides, which gave 4 whole ways through. r²SCAN+rVV10 followed the lowest from end to end, by our own optimiser: each image was relaxed across the path, with a spring to its proposed place, and the saddles of any highest humps were then converged with no spring. A saddle's order was tested only in the gas's own vibrations. Minima were relaxed in r²SCAN+rVV10 with every atom free and the cell fixed. No way was tried on which the gas comes out in pieces or changes atoms with the sheet, and reactions weren't searched for, so a lower route or minimum may exist.", "lab_check": "This kind missed four of its five marks against measurements, in r²SCAN+rVV10, one of them only for want of two rates. The barriers out of bilayer silica's cage for Ar, Kr and Xe are 1% under, 11% over and 22% over those that we infer from release temperatures on Ru (Zhong et al., Adv. Funct. Mater. 29, 1806583), so their rise from Ar to Xe is 57% too steep. Ten wells on graphene are 19% deeper in all than values scaled from graphite's, and neon's twice as deep. Three wells' heights are within 4%. Of twelve measured limits on rates through perfect sheets, ten are met, and for two we have no rate. We found no measured barrier for a known vacancy, boundary or hole, so those are unchecked.", "known_errors": "The search can miss a lower path or minimum. Eight random cases were searched again, harder and from another seed: seven gave the same within 2 meV, and one a top 16% higher. In cells 1.8 times as large, three cases on graphene and h-BN had tops and wells within 7%. The other functionals are at the main one's lattice constant, so part of their spread is strain. In graphene and h-BN, RPBE gains about 0.8 eV for each Å by which the sheet's bonds lengthen in all, which can be most of a low barrier, and rev-vdW-DF2 a third of that. On the chalcogenides that turns the relaxations' noise into up to 0.01 eV, or all of helium's well. ", "definitions": "Energies count from the free, relaxed gas and the empty sheet, unless they say otherwise. The path runs from above the sheet to below it. A height is that of the gas's centre of mass over the sheet's middle plane, as that lies about the opening. A well is a minimum in which the gas is whole, and none of its atoms lies within 1.2 times their covalent radii's sum of one of the sheet's. A minimum that fails that test counts as bonded, but for a noble gas's. The energy that is simply called the well's is that of the lowest before the path's first hump, or where the faces are alike, of any deeper one after its last, whose mirror image would come first. One within the opening is any between the first and last humps, and can lie outside the sheet. The contacts are the shortest, and the tightest for the atoms' covalent radii, and needn't be whole shells. An element's widening is the mean move, away from the gas and within the sheet's plane, of its atom that is nearest to the gas and any up to 0.3 Å further.", "empty_sheet": {"cell": "In32Se32", "lattice_constant_A": 4.01, "faces_are_alike": true, "widest_straight_channel_radius_to_the_nuclei_A": 2.31, "cell_moment_muB": 0, "gap_between_the_cells_levels_at_Γ_eV": {"r²SCAN+rVV10": 2.15, "HSE06+D3(BJ)": 2.51}}, "free_gas": {"moment_muB": 0}, "energies": {"top_over_the_free_gas_eV": {"r²SCAN+rVV10": 1.33, "HSE06+D3(BJ)": 1.31, "rev-vdW-DF2": 1.35, "RPBE+D3(0)": 1.44}, "well_over_the_free_gas_eV": {"r²SCAN+rVV10": -0.01, "HSE06+D3(BJ)": -0.027, "rev-vdW-DF2": -0.01, "RPBE+D3(0)": -0.013}, "well_within_the_opening_over_the_free_gas_eV": {"r²SCAN+rVV10": 0.55, "HSE06+D3(BJ)": 0.53, "rev-vdW-DF2": 0.57, "RPBE+D3(0)": 0.6}, "top_over_the_well_eV": {"r²SCAN+rVV10": 1.34, "HSE06+D3(BJ)": 1.34, "rev-vdW-DF2": 1.36, "RPBE+D3(0)": 1.45}, "top_over_the_well_within_the_opening_eV": {"r²SCAN+rVV10": 0.78, "HSE06+D3(BJ)": 0.78, "rev-vdW-DF2": 0.78, "RPBE+D3(0)": 0.84}}, "agreement": {"top_over_the_free_gas": "The 4 functionals span 0.13 eV (10% of r²SCAN+rVV10's value), and agree on the sign.", "well_over_the_free_gas": "The 4 functionals span 0.017 eV (170% of r²SCAN+rVV10's value), and agree on the sign."}, "the_gas's_vibrations_per_cm": {"about": "Harmonic, with the sheet held still, and negative where imaginary. Those under about 100 are within the noise.", "at_the_top": [604, 611], "along_the_path": -274}, "what_zero_point_energy_would_add_to_the_top_eV": 0.075, "rates": {"about": "Passages a second through one opening, from the gas at 1 bar, by harmonic transition-state theory with no tunnelling: the prefactor times exp(−top/kT). The prefactor has the ideal gas's free energy, and its vibrations and zero-point energy, free and at the top, with the sheet held still and soft or imaginary modes taken as at least 50 cm⁻¹. It counts one saddle, however many alike there are, and assumes that the opening is empty, so it's rough, by a factor of ten or more. A method whose rate would exceed that at which the gas arrives at the channel is left out.", "at_25_C": {"the_gas's_entropy_J_per_mol_K": 126, "log10_of_arrivals_per_s": 9.1, "log10_of_the_prefactor_per_s": 6.1, "log10_of_the_rate_per_s": {"r²SCAN+rVV10": -16.4, "HSE06+D3(BJ)": -16.1, "rev-vdW-DF2": -16.8, "RPBE+D3(0)": -18.3}, "spread_in_decades": 2.2}, "at_400_C": {"the_gas's_entropy_J_per_mol_K": 143, "log10_of_arrivals_per_s": 8.9, "log10_of_the_prefactor_per_s": 6.5, "log10_of_the_rate_per_s": {"r²SCAN+rVV10": -3.5, "HSE06+D3(BJ)": -3.3, "rev-vdW-DF2": -3.6, "RPBE+D3(0)": -4.3}, "spread_in_decades": 1.0}}, "well_before_the_top": {"height_A": 5.87, "closest_contacts_A": ["He to Se 3.83", "He to Se 3.89", "He to Se 4.14"], "bader_charge_e": 0.0, "largest_move_of_a_sheet_atom_A": 0.0, "cell_moment_muB": 0, "gap_between_the_cells_levels_at_Γ_eV": {"r²SCAN+rVV10": 2.14, "HSE06+D3(BJ)": 2.51}}, "well_within_the_opening": {"height_A": -0.01, "closest_contacts_A": ["He to In 2.79", "He to In 2.79", "He to In 2.79", "He to In 2.80", "He to In 2.80", "He to In 2.80"], "bader_charge_e": -0.07, "widening_A": {"In": 0.11}, "largest_move_of_a_sheet_atom_A": 0.11, "cell_moment_muB": 0, "gap_between_the_cells_levels_at_Γ_eV": {"r²SCAN+rVV10": 2.02, "HSE06+D3(BJ)": 2.38}}, "top_of_the_path": {"height_A": -2.11, "closest_contacts_A": ["He to In 2.50", "He to In 2.50", "He to In 2.50", "He to Se 2.50", "He to Se 2.50", "He to Se 2.50"], "bader_charge_e": -0.08, "widening_A": {"In": 0.09, "Se": 0.13}, "largest_move_of_a_sheet_atom_A": 0.14, "cell_moment_muB": 0, "gap_between_the_cells_levels_at_Γ_eV": {"r²SCAN+rVV10": 2.06, "HSE06+D3(BJ)": 2.43}, "energy_of_deforming_the_sheet_alone_eV": 0.17}, "path": {"about": "In r²SCAN+rVV10 on the quicker settings and the coarser mesh, with the smearing's entropy. Here energies count from the first image, in which the gas is already near the sheet, at about -0.01 eV from the free gas. The images include the saddles that were climbed. The others are only roughly relaxed, on springs, and can lie a few per cent over those. Of two humps that mirror each other only one was climbed. ", "images_height_A": [5.68, 5.14, 4.59, 4.05, 3.51, 2.97, 2.43, 1.89, 1.35, 0.81, 0.27, -0.27, -0.81, -1.35, -2.11, -2.44, -2.98, -3.52, -4.06, -4.6, -5.14, -5.68], "images_eV": [0.0, 0.01, 0.08, 0.23, 0.5, 0.87, 1.2, 1.23, 0.98, 0.7, 0.54, 0.54, 0.7, 0.99, 1.26, 1.19, 0.87, 0.5, 0.23, 0.08, 0.01, 0.0], "saddles": [{"height_A": -2.11, "eV": 1.26}]}, "structures": {"about": "Cartesian positions in Å, from r²SCAN+rVV10, of the guest and then of 24 of the sheet's atoms about its way.", "cell": [[16.041, 0.0, 0.0], [-8.021, 13.892, 0.0], [0.0, 0.0, 19.0]], "empty": ["In 0.00 2.32 1.39", "In 0.00 2.31 -1.39", "Se 2.00 1.16 2.68", "Se 2.01 1.16 -2.68", "Se 0.00 4.63 2.68", "Se 0.00 4.63 -2.68", "In 2.01 -1.16 1.39", "In 2.01 -1.16 -1.39", "Se 4.01 -2.32 2.68", "Se 4.01 -2.32 -2.68", "In 4.01 2.32 1.39", "In 4.01 2.31 -1.39", "Se -4.01 -2.32 2.68", "Se -4.01 -2.32 -2.68", "In -4.01 2.32 1.39", "In -4.01 2.32 -1.39", "Se -2.01 1.16 2.68", "Se -2.01 1.16 -2.68", "In 0.00 -4.63 1.39", "In 0.00 -4.63 -1.39", "In -2.01 -1.16 1.39", "In -2.01 -1.16 -1.39", "Se 0.00 -2.32 2.68", "Se 0.00 -2.32 -2.68"], "well_before_the_top": ["He -1.75 -0.94 5.87", "In 0.00 2.32 1.39", "In 0.00 2.32 -1.39", "Se 2.00 1.16 2.68", "Se 2.00 1.16 -2.68", "Se 0.00 4.63 2.68", "Se 0.00 4.63 -2.68", "In 2.01 -1.16 1.39", "In 2.01 -1.16 -1.39", "Se 4.01 -2.32 2.68", "Se 4.01 -2.31 -2.68", "In 4.01 2.32 1.39", "In 4.01 2.32 -1.39", "Se -4.01 -2.32 2.68", "Se -4.01 -2.32 -2.68", "In -4.01 2.32 1.39", "In -4.01 2.32 -1.39", "Se -2.01 1.16 2.68", "Se -2.00 1.16 -2.68", "In 0.00 -4.63 1.39", "In 0.00 -4.63 -1.39", "In -2.00 -1.16 1.39", "In -2.01 -1.16 -1.39", "Se 0.00 -2.32 2.68", "Se 0.00 -2.31 -2.68"], "well_within_the_opening": ["He 0.00 0.00 -0.01", "In 0.00 2.42 1.39", "In 0.00 2.42 -1.40", "Se 1.99 1.15 2.61", "Se 1.99 1.15 -2.62", "Se 0.00 4.68 2.75", "Se 0.00 4.69 -2.75", "In 2.10 -1.21 1.39", "In 2.10 -1.21 -1.40", "Se 4.05 -2.34 2.75", "Se 4.06 -2.34 -2.75", "In 4.02 2.32 1.39", "In 4.02 2.32 -1.39", "Se -4.05 -2.34 2.75", "Se -4.06 -2.34 -2.75", "In -4.02 2.32 1.38", "In -4.02 2.32 -1.39", "Se -1.99 1.15 2.61", "Se -1.99 1.15 -2.62", "In 0.00 -4.65 1.39", "In 0.00 -4.65 -1.39", "In -2.10 -1.21 1.39", "In -2.10 -1.21 -1.40", "Se 0.00 -2.30 2.61", "Se 0.00 -2.30 -2.62"], "top_of_the_path": ["He 0.00 0.00 -2.15", "In 0.00 2.33 1.32", "In 0.00 2.41 -1.46", "Se 1.99 1.15 2.61", "Se 2.12 1.22 -2.65", "Se 0.00 4.62 2.67", "Se 0.00 4.70 -2.74", "In 2.02 -1.17 1.33", "In 2.08 -1.20 -1.46", "Se 4.00 -2.31 2.68", "Se 4.07 -2.35 -2.74", "In 4.04 2.33 1.42", "In 4.09 2.36 -1.35", "Se -4.00 -2.31 2.68", "Se -4.07 -2.35 -2.74", "In -4.04 2.33 1.42", "In -4.09 2.36 -1.35", "Se -1.99 1.15 2.61", "Se -2.12 1.22 -2.65", "In 0.00 -4.66 1.42", "In 0.00 -4.72 -1.35", "In -2.02 -1.17 1.32", "In -2.08 -1.20 -1.46", "Se 0.00 -2.30 2.62", "Se 0.00 -2.45 -2.65"]}, "run_times": ["r²SCAN+rVV10 relaxations of the perfect sheet's unit in VASP, at eight lattice constants (4 atoms): 684 s on 32 vCPUs (Intel Xeon).", "r²SCAN+rVV10 relaxation in VASP, with any trials of other spin states, 5 runs (64 to 65 atoms): 238 to 479 s each on 32 vCPUs (AMD EPYC, Intel Xeon).", "a search for resting places and paths, by the learned potential PET-MAD-S 1.6 (65 atoms): 526 s on 8 vCPUs (AMD EPYC).", "r²SCAN+rVV10 relaxation of one image across its path, in VASP, 22 runs (65 atoms): 175 to 623 s each on 16 vCPUs (AMD EPYC, Intel Xeon).", "r²SCAN+rVV10 search for a saddle in VASP, with the guest's vibrations and any trials of other spin states there (65 atoms): 548 s on 32 vCPUs (Intel Xeon).", "single points in VASP, with any trials of other spin states, by r²SCAN+rVV10, rev-vdW-DF2, RPBE+D3(0), 4 runs (64 to 65 atoms): 2,433 to 4,861 s each on 16 vCPUs (AMD EPYC, Intel Xeon).", "single points in VASP, with any trials of other spin states, by r²SCAN+rVV10, HSE06+D3(BJ), 4 runs (64 to 65 atoms): 1,043 to 2,427 s each on 32 vCPUs (AMD EPYC, Intel Xeon).", "single points in VASP, with any trials of other spin states, by r²SCAN+rVV10, HSE06+D3(BJ), 4 runs (1 atoms): 121 to 172 s each on 8 vCPUs (AMD EPYC, Intel Xeon).", "single points in VASP, with any trials of other spin states, by r²SCAN+rVV10 (64 atoms): 661 s on 16 vCPUs (AMD EPYC).", "single points in VASP, with any trials of other spin states, by r²SCAN+rVV10, rev-vdW-DF2, RPBE+D3(0) (1 atoms): 198 s on 8 vCPUs (Intel Xeon).", "single points in VASP, with any trials of other spin states, by r²SCAN+rVV10 (1 atoms): 49 s on 8 vCPUs (AMD EPYC)."]}